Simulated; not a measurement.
{"formula": "Sr2LuBiO6", "space_group": "P2_1/c", "property": "relaxed structure and formation energy", "method": {"name": "r²SCAN", "program": "dft", "known_error": "On oxides and halides in our tests, it missed measured formation enthalpies by 0.07 eV per atom and volumes by 1% on average. Its competing phases and elements may have used any of our builds. Put on one zero, their energies agreed within 0.13 meV per atom in nine of ten, but about one magnetic run in fifty ended in another state."}, "notes": ["A learned potential took the relaxation's first steps, and DFT finished it. No distortion of lower symmetry was looked for, except any that an order of spins or orbitals brings, so the crystal may be unstable against one.", "The values with spin–orbit coupling rest on a further run, with no atom moved. All the others leave it out. In our tests on four compounds of Pb, formation energies lay 0.12 eV per atom below measured enthalpies on average without the coupling, and 0.03 below with it.", "The hull is built from a list of measured and predicted phases of these elements, in the same method. Most of those were relaxed by a learned potential and then loosely by DFT, which in a few left the potential's cell as it was.", "Without spin–orbit coupling, which lowers free atoms of Tl, Pb, Bi and Po, the cohesive energy is too high.", "A label such as O1 counts that element's sites, in the structure's order.", "Our list of phases has no other structure of this formula, so none was compared.", "The gap in r²SCAN is typically 20 to 30% too narrow, by our tests.", "With spin–orbit coupling a gap in r²SCAN is usually too narrow, so it needn't be nearer the real one than the gap without."], "structure": {"cell": {"a": 5.859, "b": 5.949, "c": 10.175, "beta": 125.07}, "sites": [["Sr", "4e", 0.26, 0.0401, 0.7501], ["Lu", "2a", 0, 0, 0], ["Bi", "2d", 0.5, 0, 0.5], ["O", "4e", 0.1695, 0.027, 0.2556], ["O", "4e", 0.2592, 0.7047, 0.045], ["O", "4e", 0.3442, 0.2144, 0.0464]], "relaxed_in": "r²SCAN", "before_relaxation": {"source": "a calculated one from the Materials Project", "space_group": "P2_1/c", "cell": {"a": 5.907, "b": 6.007, "c": 10.268, "beta": 125.02}, "sites": [["Sr", "4e", 0.2599, 0.0409, 0.7502], ["Lu", "2a", 0, 0, 0], ["Bi", "2d", 0.5, 0, 0.5], ["O", "4e", 0.1666, 0.0287, 0.2535], ["O", "4e", 0.2564, 0.7055, 0.0457], ["O", "4e", 0.3435, 0.2111, 0.0464]]}}, "values": {"formation_energy_eV_per_atom": -2.675, "energy_above_hull_meV_per_atom": 0, "cohesive_energy_eV_per_atom": 5.4, "band_gap_eV": 2.47, "gap_is_direct": false, "least_direct_gap_eV": 2.71, "density_g_per_cm3": 7.5, "volume_Å3_per_atom": 14.51, "magnetic_order": "none", "formation_energy_with_spin_orbit_eV_per_atom": -2.627, "band_gap_with_spin_orbit_eV": 2.37, "least_direct_gap_with_spin_orbit_eV": 2.53, "dimensions_of_bonding": 3, "is_polar": false, "nearest_neighbours_Å": {"Bi–O": 2.1, "Lu–O": 2.19, "Sr–O": 2.52}, "neighbours": {"Sr": "8 O at 2.52 to 2.95 Å [2 more O at 3.40 to 3.42 Å]", "Lu": "6 O (4 at 2.19 and 2 at 2.20 Å) [LuO₆ octahedron]", "Bi": "6 O (4 at 2.10 and 2 at 2.11 Å) [BiO₆ octahedron]", "O1": "1 Bi at 2.10 Å, 1 Lu at 2.19 Å and 2 Sr at 2.52 and 2.64 Å", "O2": "1 Bi at 2.10 Å, 1 Lu at 2.19 Å and 3 Sr (1 at 2.54, 1 at 2.80 and 1 at 2.95 Å)", "O3": "1 Bi at 2.11 Å, 1 Lu at 2.20 Å and 3 Sr (1 at 2.54, 1 at 2.80 and 1 at 2.95 Å)"}, "shortest_distances_of_other_pairs_Å": {"Sr–Bi": 3.44, "Sr–Lu": 3.44}, "lowest_mixture_of_other_formulas": [{"formula": "Sr4Bi2O9", "space_group": "P2_1/c", "share_of_atoms": 0.75, "formation_energy_eV_per_atom": -2.206, "structure_is_by_analogy": true}, {"formula": "Lu2O3", "space_group": "Ia-3", "share_of_atoms": 0.25, "formation_energy_eV_per_atom": -3.86, "structure_is_from": "the Materials Project"}], "energy_above_that_mixture_meV_per_atom": -55}, "notes_on_the_results": {"notes": ["Through its 8 O, Sr shares faces with 1 Lu and 1 Bi, edges with 4 Sr, 2 Lu and 2 Bi, and corners with 6 Sr, 1 Lu and 1 Bi. Through its 6 O, Lu shares faces with 2 Sr, edges with 4 Sr, and corners with 2 Sr and 6 Bi. Through its 6 O, Bi shares faces with 2 Sr, edges with 4 Sr, and corners with 2 Sr and 6 Lu.", "The formation energy is relative to fcc Sr (ferromagnetic in r²SCAN, unlike the real metal; the moments lower that metal by about 8 meV per Sr atom), hcp Lu (ferromagnetic in r²SCAN, unlike the real metal; the moments lower that metal by about 25 meV per Lu atom), rhombohedral Bi and O₂ molecules.", "The relaxed crystal is itself among the listed phases, one from the Materials Project, and the Materials Project or the COD lists a sample in its space group.", "No moments survive from a start with parallel spins.", "The band gap is indirect, from the zone-boundary point k = (0.5, 0, 0) to Γ. The least direct gap lies at Γ. Here k is in the reciprocal axes of the conventional cell."]}, "run_times": {"relaxation_and_ground_state": ["r²SCAN single point, 2 runs (20 atoms): 13 s (24 k-points) and 33 s (36 k-points, spin-polarised) on 4 vCPUs (AMD EPYC).", "r²SCAN single point (20 atoms, 140 k-points): 10 s on 16 vCPUs (AMD EPYC).", "r²SCAN relaxation (20 atoms, 36 k-points, 4 steps): 10 s on 16 vCPUs (AMD EPYC).", "r²SCAN single point with band energies (20 atoms, 36 k-points, bands at 97 k-points): 16 s on 16 vCPUs (AMD EPYC).", "r²SCAN single point with band energies (20 atoms, 36 k-points, bands at 20 k-points): 17 s on 4 vCPUs (AMD EPYC).", "r²SCAN+SOC single point with band energies, 2 runs (20 atoms, 24 k-points): 20 s (bands at 12 k-points) and 20 s (with a search for the band edges over many further k-points) on 16 vCPUs (AMD EPYC).", "Together these used 24 vCPU-minutes."]}}